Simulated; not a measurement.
{"formula": "UTeO5", "space_group": "Pbcm", "property": "orbital make-up of the electronic states", "method": {"name": "r²SCAN+rVV10, with Löwdin's projections of the states", "program": "our DFT code", "known_error": "In our tests on 61 crystals, our DFT code and VASP agreed within 0.05 eV on a centre and 1 point on a share nine times in ten, but another choice of orbitals often changes a share by 10 to 60% of itself, and typically moves a centre by 0.1 eV, or by 0.3 for an early metal's d and 0.7 for a metal's p."}, "notes": ["Our DFT code projects the states on free atoms' orbitals, made orthogonal by Löwdin's method, and our own script averages over energy, so counts and shares are approximate.", "A shell's centre is the mean energy of the middle 80% of its filled states, over all its element's atoms, and its marks are the means around their 10% and 90% points. Its count includes its share of the bonds, so a formally empty shell has one too.", "What a shell has below the lowest energy that is counted, as in the 2s bands of N, O and F, is left out, so its count can be short.", "Energies are from the valence-band top, and states are counted down to −12 eV, or −17 for Te 5s. A shell may have gaps between its marks, so its centre is a mean and needn't be a level. Weight in a distant band can pull a mark far out, and the centre too.", "In reality the 5f states of U are much changed by spin–orbit coupling and by correlation, which are left out, so their figures are only a rough guide.", "The shares of the highest filled and the lowest empty state are means over any states that are degenerate with them. Those within 0.3 eV can differ, since a flatter band nearby can outweigh that state.", "The rest of the states lies in shells that aren't named, such as most elements' outer s, or in no orbital, as between the atoms. Most metals' empty p shells aren't projected on, so their neighbours' counts and shares take in part of that weight.", "The d shell of U is wide enough to take in part of the neighbours' states, so its weight in the filled states can be too high.", "These states are calculated without spin–orbit coupling, which would split Te 5p.", "The remaining notes are on the crystal's structure and ground state.", "Where empty 5f levels set the gap, that in r²SCAN+rVV10 can be far narrower than a hybrid functional's, and we haven't tested it against measurement.", "With spin–orbit coupling a gap in r²SCAN+rVV10 is usually too narrow, so it needn't be nearer the real one than the gap without."], "values": {"filled_shells": {"U 6d": {"electrons_per_atom": 1.6, "centre_eV": -3.39, "lower_mark_eV": -5.1, "upper_mark_eV": -2.1}, "U 5f": {"electrons_per_atom": 2.6, "centre_eV": -1.82, "lower_mark_eV": -3.7, "upper_mark_eV": -0.4}, "Te 5s": {"electrons_per_atom": 1.4, "centre_eV": -7.94, "lower_mark_eV": -11.2, "upper_mark_eV": -0.7}, "Te 5p": {"electrons_per_atom": 1.8, "centre_eV": -4.1, "lower_mark_eV": -6.2, "upper_mark_eV": -0.9}, "O 2p": {"electrons_per_atom": 4.7, "centre_eV": -2.48, "lower_mark_eV": -5.4, "upper_mark_eV": -0.6}}, "shares_within_0.3_eV_of_the_valence_band_top_percent": {"O 2p": 71, "U 5f": 12, "Te 5s": 6, "Te 5p": 5, "U 6d": 1, "the rest": 6}, "shares_within_0.3_eV_of_the_conduction_band_bottom_percent": {"U 5f": 96, "O 2p": 2, "Te 5p": 1, "the rest": 1}, "shares_of_the_highest_filled_state_percent": {"O 2p": 77, "Te 5p": 6, "Te 5s": 6, "U 5f": 6, "U 6d": 1, "the rest": 4}, "shares_of_the_lowest_empty_state_percent": {"U 5f": 93, "Te 5p": 4, "O 2p": 1, "U 6d": 1, "the rest": 1}}, "structure": {"cell": {"a": 5.258, "b": 10.119, "c": 7.801}, "sites": [["U", "4d", 0.03, 0.0132, 0.25], ["Te", "4c", 0.3775, 0.25, 0], ["O", "4d", 0.2485, 0.6142, 0.25], ["O", "4d", 0.2663, 0.216, 0.25], ["O", "4d", 0.3136, 0.9124, 0.25], ["O", "8e", 0.1532, 0.1026, 0.5212]], "relaxed_in": "r²SCAN+rVV10", "starting_structure": "a measured one from the Crystallography Open Database"}, "ground_state": {"method": "r²SCAN+rVV10", "program": "our DFT code", "energy_above_hull_meV_per_atom": 0, "magnetic_order": "none"}, "run_times": {"this_property": ["Our DFT code, r²SCAN+rVV10 single point with density of states (28 atoms, 60 k-points, 462-point k-mesh for the density of states): 65 s on 16 vCPUs (AMD EPYC)."]}}